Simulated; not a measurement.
{"formula": "Sc5Zn3", "space_group": "P4/mmm", "property": "magnetic ground state among collinear orders", "method": {"name": "r²SCAN", "program": "dft", "known_error": "On metals with no moment on V to Ni or in an f shell in our tests, it told rightly whether a magnet has a net moment or is an antiferromagnet in 4 of 7, gave moments to 7 of 18 that have no magnetic order, and made weak magnets' moments several times too large. Its competing phases and elements may have used any of our builds. Put on one zero, their energies agreed within 0.13 meV per atom in nine of ten, but about one magnetic run in fifty ended in another state."}, "notes": ["The moments are spins alone, and a site's is that within a sphere whose radius is about 0.4 of its atom's shortest bond.", "A label such as Sc1 counts that element's sites, in the structure's order.", "r²SCAN can give a metal moments that are too large, or that the real one lacks, and can choose the wrong order."], "caution": "Some of these results are doubtful; see the notes after them.", "values": {"magnetic_order": "antiferromagnetic", "kind_of_order_is_decided_in_this_method": true, "net_moment_μB_per_formula_unit": 0.0, "site_moments_μB": {"Sc1": [0.07, -0.07], "Sc2": [0.36, -0.36], "Sc3": [0.35, -0.35]}, "list_of_orders": [{"order": "the ground state's order (spins opposed in none of the Sc2–Sc3 pairs at 3.24 Å, 1/5 of the Sc3–Sc3 pairs at 3.35 Å and none of the Sc2–Sc2 pairs at 6.65 Å)", "energy_meV_per_magnetic_atom": -4.4}, {"order": "parallel spins", "energy_meV_per_magnetic_atom": 0}, {"order": "spins opposed in none of the Sc2–Sc3 pairs at 3.24 Å, 1/5 of the Sc3–Sc3 pairs at 3.35 Å and all of the Sc2–Sc2 pairs at 6.65 Å", "energy_meV_per_magnetic_atom": 1.1}]}, "structure": {"cell": {"a": 3.335, "c": 14.536}, "sites": [["Sc", "1a", 0, 0, 0], ["Sc", "2g", 0, 0, 0.2301], ["Sc", "2h", 0.5, 0.5, 0.3839], ["Zn", "1b", 0, 0, 0.5], ["Zn", "2h", 0.5, 0.5, 0.1163]], "relaxed_in": "r²SCAN", "starting_structure": "a calculated one from the Alexandria database"}, "ground_state": {"method": "r²SCAN", "program": "dft", "energy_above_hull_meV_per_atom": 35}, "notes_on_the_results": {"notes": ["By their coarse meshes of k-points, the list's energies can be several meV off.", "Spins are parallel out to 3.34 Å, and opposed in all of the Sc3–Sc3 pairs at 3.37 Å and in none of the Sc2–Sc2 pairs at 4.72 Å.", "This is the lowest state found from 19 collinear starts. The list's distances and energies, per magnetic atom, are from rougher runs with fewer k-points, on the structure relaxed from parallel spins. With the two compared states relaxed and with the full k-points, this state lies 4.9 meV per magnetic atom below parallel spins. The list leaves out further states, from +6.3 up. The atoms that count as magnetic here are 4/5 of the Sc."]}}